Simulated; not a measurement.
{"defect": "a dangling bond on O, backed by two Hf", "passivant": "F in place of the O", "place": "1.1 Å into the amorphous HfO₂ from interface 1, monolayer WSe₂ under amorphous HfO₂", "stack": "amorphous HfO₂ on monolayer WSe₂", "series": ["one dangling bond's passivants (at H206, a dangling bond on O, backed by two Hf) in a stack of amorphous HfO₂ on monolayer WSe₂, by the passivant", "F in place of the O on the dangling bonds in a stack of amorphous HfO₂ on monolayer WSe₂"], "model": "The clean cell has 210 atoms and is 13.2 × 11.4 Å in the plane. It repeats 6 Å of monolayer WSe₂ and 14 Å of amorphous HfO₂, with no vacuum. The periodic stack alternates unstrained monolayer WSe₂ with amorphous HfO₂, whose outermost O atoms are 12 Å apart, across van der Waals gaps. Two Se atoms have weak bonds, of 3.2 and 3.3 Å, to exposed Hf. The oxide's faces have 2.7 hydroxyl groups per nm². The oxide was melted and quenched alone, between flat walls, on the learned potential NEP89, and then annealed on the learned potential PET-MAD, while a restraint kept the film from polarising along the normal. This one was chosen from 8 that r²SCAN+rVV10 relaxed, by their energies, gaps, built-in fields and odd coordinations. r²SCAN+rVV10 aged it by keeping whichever of 126 local disturbances lowered it, and relaxed its atoms and its period. It is one model of many possible local structures.", "method": "Plane-wave PAW DFT in our DFT code, with waves that fade out about a cutoff of 510 eV and end at 561, the one k-point (¼, ¼, ¼) and 0.01 eV of Gaussian smearing. The meta-GGA r²SCAN and the screened hybrid HSE06 each relaxed all the atoms, at a fixed lattice. In this stack r²SCAN has rVV10 and HSE06 has D3(BJ), and the others have no dispersion. In the model that corrects for periodic images, the sheet has its bulk crystal's permittivities over one layer's spacing, and a further 0.6 Å of vacuum, with smoothed edges, parts it from the insulator on each side. That width was fitted to the far atoms' potentials in 58 charged states of such stacks with glasses, and in five with h-BN. The learned potential PET-MAD, which knows no charge, relaxed 9 starts of the bare defect and 11 with the passivant, and proposed their forms. Rough neutral single points, and then the relaxed states' orbitals, suggested which charges could be stable with the Fermi level between about -1.6 and 3.2 eV on HSE06's scale below. No charge past ±4 was tried, nor past ±2 in a cell that differs from the clean one only by an O atom or an added H. r²SCAN relaxed the likeliest forms, and any that were built by rule, with the charge 0 or −1 when bare and 0 with the passivant. For the bare neutral, HSE06 also had three starts with the O pushed 0.45 Å aside. HSE06 relaxed the lowest of them, and further starts. Each charge's lowest state was then solved again with a free spin and a search for lower electronic states. A charge counts only if it stays at the defect, and its periodic images are removed by this study's own solution of Komsa and Pasquarello's model for layered dielectrics. The single points are only of the charges that HSE06 holds. So small a cell can't show a shallow level. A layer's band edges are calculated apart, in the same functional on a k-mesh, and lined up by the potential at its inner atoms. They are the bulk material's, and lack a thin layer's confinement, though a monolayer's are those of the lone sheet. A crystal's have r²SCAN's shift from spin–orbit coupling, which nothing else has, and a glass's lie in the tails of its bands. No energy has vibrations or temperature.", "known_errors": "Against 10 measured activation energies of H₂'s reaction with dangling bonds and of the H's loss, with zero-point terms, HSE06 was 0.35 eV off on average (16% of their size). That missed our marks, but beat predicting no change between like cases. The others' mean misses were: HISS 0.36 eV (17%), r²SCAN 0.39 eV (18%). At the Si and Ge of a channel, its barriers counted from H₂ in the gas were on average 0.33 eV too low (21%), and its energies to free an H atom 0.48 eV too high (18%). Some of the measured barriers count from H₂ dissolved in the oxide, which could move that first error by 0.1 eV (6%) either way. Those are all in Si, SiGe, SiC or SiO₂, and no other material's, passivant's or step's energy was checked. r²SCAN's anharmonic X–H stretches were on average 2.6% from 12 measured ones, some of them on free surfaces. That failed our check, as it did no better between like cases than predicting no change. Against 10 measured levels of dangling bonds at Si and SiC under SiO₂, HSE06 was 0.58 eV off on average (28% of the gap). That failed our check, as it did no better between like cases than predicting no change. On Si its +1/0 levels were on average 0.31 eV too low (28%), and its 0/−1 levels 0.13 eV too high (12%). On SiC those of a C adatom over a second-layer C, which may not be the measured centre, were 2.01 eV too high (62%). Against 46 measured levels of main-group defects in bulk crystals, placed in the middle of such stacks' channels, HSE06 gave a value for 43, and was 0.13 eV off on average (7% of the gap). That missed our marks, but beat predicting no change between like cases. Against 24 measured levels of transition metals placed likewise, HSE06 was 0.18 eV off on average (13% of the gap). That passed our check. Against 9 measured levels in insulators, which are less surely assigned, HSE06 gave a value for 7, and was 0.54 eV off on average (8% of the insulator's calculated gap), mostly too low. That missed our marks, but beat predicting no change between like cases. Against 36 measured valence offsets at insulators, HSE06 was 0.73 eV off on average (36% of their size), mostly too low. That missed our marks, but beat predicting no change between like cases. HSE06's isotropic hyperfine couplings were a median of 22% from 9 measured ones. That missed our marks, but beat predicting no change between like cases. A 4×4 k-mesh moved r²SCAN's formation energies of seven defects by up to 0.03 eV (about 1%) in a stack on Si that is 12 Å wide, and a Si vacancy's by 0.18 eV (about 5%) in one of 11 Å. The search for forms had one round unless the method says two, and it can miss a lower one, above all in a glass. After one round, a harder search put some charge over 0.1 eV lower in r²SCAN in 18 of 70 random defects, by 0.55 eV on average (19% of those formation energies) and up to 1.3. After two, a third round did so in 8 of 50 others, by 0.47 eV on average (23% of those formation energies) and up to 1.0. A state with fewer than two unpaired electrons had our DFT code's light search for lower electronic states, and its standard one lowered none of 180 such states. In 139 defects, VASP's r²SCAN levels on the same structures differed by 0.02 eV on average (0.8% of the first layer's HSE06 gap). In 73 cases drawn at random, a wider search from another seed found a passivated form over 0.1 eV lower in r²SCAN for 21, by up to 3.44 eV (74% of its binding energy). In 69 cases, VASP's r²SCAN binding energy on the same structures differed by 0.03 eV on average (0.5%).", "notes": ["Bare: None of the other charges that were tried gave HSE06 a deep level in that range. This cell can't show a shallow level.", "Bare: The defect may have further levels in its own layer's wider gap, since a charge whose orbital lies in the bands of monolayer WSe₂ can't be kept on it here.", "With the passivant: No other charge was run, as no form had an orbital at the defect that could take one in that range. This cell can't show a shallow level.", "With the passivant: The defect may have further levels in its own layer's wider gap, since a charge whose orbital lies in the bands of monolayer WSe₂ can't be kept on it here."], "conventions": "Edges, levels and orbitals count from each functional's own valence edge of monolayer WSe₂, where that layer comes nearest to the bare defect. A built-in field makes that edge vary with depth, which moves any energy that changes the charge. A binding energy is what it takes to remove the passivant, and a reaction energy is negative where passivation gives energy off. An energy at an edge or at mid-gap has the Fermi level there in monolayer WSe₂, and each defect in its lowest held charge. Atoms keep their numbers in the clean stack, added ones follow those, and z runs across the layers. Each near atom is at its periodic image nearest the defect, so a bond may cross the cell's edge. An IAO charge is an atom's charge in our DFT code's intrinsic atomic orbitals.", "band_edges_eV": {"HSE06": {"monolayer WSe₂": {"valence": 0.0, "conduction": 1.75}, "amorphous HfO₂": {"valence": -2.36, "conduction": 3.19}}, "HISS": {"monolayer WSe₂": {"valence": 0.0, "conduction": 1.82}, "amorphous HfO₂": {"valence": -2.9, "conduction": 3.46}}, "TASK": {"monolayer WSe₂": {"valence": 0.0, "conduction": 1.49}, "amorphous HfO₂": {"valence": -1.87, "conduction": 3.45}}, "r²SCAN": {"monolayer WSe₂": {"valence": 0.0, "conduction": 1.41}, "amorphous HfO₂": {"valence": -1.81, "conduction": 2.61}}}, "reaction_energy_at_mid-gap_eV": {"exchanging atoms with F₂ molecules and O₂ molecules": {"HSE06": -1.32, "HISS": -1.52, "r²SCAN": -1.24}}, "effect on the gap of monolayer WSe₂": {"bare, it has the charge −1 across the gap, as a fixed charge or an ionised acceptor; with the passivant, it is neutral across the gap": ["HSE06", "HISS", "r²SCAN"]}, "lowest_held_charges_as_the_Fermi_level_rises_through_that_gap": {"bare": {"HSE06": ["−1"], "HISS": ["−1"], "TASK": ["−1"], "r²SCAN": ["−1"]}, "passivated": {"HSE06": ["0"], "HISS": ["0"], "r²SCAN": ["0"]}}, "charge_transition_levels_eV": {"bare": "No deep level was found.", "passivated": "No deep level was found."}, "agreement_of_the_functionals": {"all_give_the_reaction_with_the_elements_one_sign": true, "all_give_one_effect_on_the_gap": true}, "bare_at_mid-gap_in_HSE06": [{"charge": "−1", "net_spin_moment_mu_B": 0, "atoms": [{"atom": "O165", "bonds_angstrom": {"Hf86": 1.919, "Hf63": 2.013}, "bond_angles_degrees": [109.9], "iao_charge": -0.74, "iao_charge_in_the_clean_stack": -0.78}, {"atom": "Hf86", "bonds_angstrom": {"O165": 1.919, "O106": 2.045, "O122": 2.071, "O194": 2.131, "O162": 2.219, "O140": 2.512}, "iao_charge": 1.53, "iao_charge_in_the_clean_stack": 1.58}, {"atom": "O175", "bonds_angstrom": {"Hf80": 2.014, "Hf81": 2.102, "Hf89": 2.221}, "bond_angles_degrees": [105.8, 120.1, 132.7], "iao_charge": -0.78, "iao_charge_in_the_clean_stack": -0.8}], "broken_bonds_angstrom": {"Hf86–O175": 2.93}, "largest_move_of_a_host_atom_angstrom": {"within 5 Å": 0.35, "beyond": 0.14}, "included_correction_for_periodic_images_eV": 0.06}], "passivated_in_HSE06": [{"charge": "0", "net_spin_moment_mu_B": 0, "atoms": [{"atom": "F211", "bonds_angstrom": {"Hf86": 2.051, "Hf63": 2.301}, "bond_angles_degrees": [107.4], "iao_charge": -0.51}], "new_bonds_angstrom": {"Hf63–F211": 2.3, "Hf86–F211": 2.05}, "largest_move_of_a_host_atom_angstrom": {"within 5 Å": 0.07, "beyond": 0.05}, "included_correction_for_periodic_images_eV": 0.0, "near_atoms_angstrom": {"F211": [0.0, 0.0, 0.0], "Hf86": [-0.59, 1.38, 1.4], "Hf63": [1.44, -1.46, 1.04], "H204": [2.31, 0.46, -0.68], "O194": [0.5, -0.1, 2.49], "O188": [2.58, 0.13, 0.19], "O143": [-0.4, -2.34, 1.42], "O106": [-2.54, 1.53, 0.84], "Se13": [-1.5, 0.27, -2.78], "O162": [1.44, 2.38, 1.61], "O150": [1.88, -2.71, -0.44], "O122": [-0.75, 3.23, 0.48], "Se24": [1.81, 0.28, -2.88], "O175": [-1.93, 0.09, 2.89], "Se10": [0.14, -2.59, -2.79], "O101": [2.91, -0.67, 2.49], "Hf64": [3.25, 1.33, 1.77]}}], "run_times": ["r²SCAN relaxation in our DFT code, 5 runs (209 to 210 atoms): 117 to 642 s each on 16 vCPUs (AMD EPYC, Intel Xeon).", "search of the defect's forms with the learned potential PET-MAD, 2 runs (209 atoms): 114 to 135 s each on 16 vCPUs (AMD EPYC).", "r²SCAN single point with a search for lower states in our DFT code, 3 runs (209 to 210 atoms): 329 to 747 s each on 32 vCPUs (AMD EPYC, Intel Xeon).", "r²SCAN rough single points on the proposed forms in our DFT code, 2 runs (209 atoms): 150 to 369 s each on 16 vCPUs (AMD EPYC 9755, Intel Xeon 6975P-C).", "HSE06 relaxation in our DFT code (210 atoms): 37 s on one H200.", "HSE06 single point with a search for lower states in our DFT code (210 atoms): 66 s on one H200.", "HSE06 relaxation in our DFT code, 4 runs (209 atoms): 862 to 3,931 s each on 32 vCPUs (Intel Xeon).", "HSE06 single point with a search for lower states in our DFT code (209 atoms): 4,576 s on 32 vCPUs (Intel Xeon).", "HSE06 relaxation in our DFT code, 3 runs (209 atoms): 89 to 130 s each on one H100.", "HISS single point with a search for lower states in our DFT code (209 atoms): 3,509 s on 32 vCPUs (Intel Xeon).", "HISS single point with a search for lower states in our DFT code (210 atoms): 122 s on one H200.", "TASK single point with a search for lower states in our DFT code, 2 runs (209 to 210 atoms): 364 to 774 s each on 32 vCPUs (AMD EPYC, Intel Xeon).", "HSE06 single point with a search for lower states in our DFT code (209 atoms): 76 s on one H100.", "HISS single point with a search for lower states in our DFT code (209 atoms): 91 s on one H100."]}